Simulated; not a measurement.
{"formula": "CrNi14Si", "space_group": "P4/mmm", "property": "orbital make-up of the electronic states", "method": {"name": "r²SCAN, with Löwdin's projections of the states", "program": "our DFT code", "known_error": "In our tests on 61 crystals, our DFT code and VASP agreed within 0.05 eV on a centre and 1 point on a share nine times in ten, but another choice of orbitals often changes a share by 10 to 60% of itself, and typically moves a centre by 0.1 eV, or by 0.3 for an early metal's d and 0.7 for a metal's p."}, "notes": ["Our DFT code projects the states on free atoms' orbitals, made orthogonal by Löwdin's method, and our own script averages over energy, so counts and shares are approximate.", "A shell's centre is the mean energy of the middle 80% of its filled states, over all its element's atoms, and its marks are the means around their 10% and 90% points. Its count includes its share of the bonds, so a formally empty shell has one too.", "Energies are from the Fermi level, and states are counted down to −12 eV, or −17 for Cr 3d and Si 3p. A shell may have gaps between its marks, so its centre is a mean and needn't be a level. Weight in a distant band can pull a mark far out, and the centre too.", "Densities of states are of both spins, and are converged to about 5%, except beside narrow peaks and in dips. Those at the Fermi level are averaged over about 0.1 eV, so beside a steep edge they take in its tail.", "The rest of the states lies in shells that aren't named, such as most elements' outer s, or in no orbital, as between the atoms. Most metals' empty p shells aren't projected on, so their neighbours' counts and shares take in part of that weight.", "The remaining notes are on the crystal's structure and ground state.", "r²SCAN puts the magnetic metals Cr, Fe and Co too low in energy beside many of their compounds, so one that has been made can seem unstable, most of all where that element is among its competing phases.", "r²SCAN can give a metal moments that are too large, or that the real one lacks, and can choose the wrong order."], "values": {"filled_shells": {"Cr 3d": {"electrons_per_atom": 5.1, "centre_eV": -2.65, "lower_mark_eV": -4.9, "upper_mark_eV": -0.5}, "Ni 3d": {"electrons_per_atom": 8.8, "centre_eV": -2.33, "lower_mark_eV": -4.3, "upper_mark_eV": -0.7}, "Si 3p": {"electrons_per_atom": 3.2, "centre_eV": -5.14, "lower_mark_eV": -7.3, "upper_mark_eV": -1.9}}, "states_at_the_fermi_level_per_eV_per_atom": 1.1, "mean_states_per_eV_per_atom_in_ranges_from_the_fermi_level": {"−1.5 to 0 eV": 1.64, "−0.3 to 0 eV": 0.99, "0 to 0.3 eV": 1.08, "0 to 1.5 eV": 0.64}, "shares_at_the_fermi_level_percent": {"Ni 3d": 87, "Cr 3d": 5, "Si 3p": 2, "the rest": 6}, "states_at_the_fermi_level_per_eV_per_atom_of_its_element": {"Cr 3d": 0.96, "Ni 3d": 1.09, "Si 3p": 0.3}}, "structure": {"cell": {"a": 4.939, "c": 6.98}, "sites": [["Cr", "1a", 0, 0, 0], ["Ni", "1b", 0, 0, 0.5], ["Ni", "1d", 0.5, 0.5, 0.5], ["Ni", "2e", 0, 0.5, 0.5], ["Ni", "2f", 0, 0.5, 0], ["Ni", "8r", 0.252, 0.252, 0.2512], ["Si", "1c", 0.5, 0.5, 0]], "relaxed_in": "r²SCAN", "starting_structure": "a calculated one from the Alexandria database"}, "ground_state": {"method": "r²SCAN", "program": "our DFT code", "energy_above_hull_meV_per_atom": 32, "magnetic_order": "ferrimagnetic"}, "notes_on_the_results": {"notes": ["Within 1.5 eV of the Fermi level the density of states, per eV and atom and averaged over about 0.1 eV, is highest (2.50) at −1.15 eV. Within 1.5 eV of the Fermi level it is lowest (0.37) at +1.05 eV."]}, "run_times": {"this_property": ["Our DFT code, r²SCAN single point with density of states (16 atoms, 245 k-points, 1,690-point k-mesh for the density of states, spin-polarised): 57 s on 16 vCPUs (AMD EPYC)."]}}